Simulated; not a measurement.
{"material": "amorphous Co₅₂Fe₃₃B₁₅", "nominal_atomic_percent": {"B": 15.0, "Co": 52.0, "Fe": 33.0}, "how_its_cells_were_made": "The learned potential PET-OMat-S 1.0 cooled 4 melts of about 100 atoms (starting temperature 2500 to 2700 K) at 70 to 74 K/ps, with its pressure corrected to DFT's, to 45% of their starting temperature, and then to 300 K in a few ps. VASP, in r²SCAN at one k-point, with collinear spin from a ferromagnetic start, then relaxed each glass's atoms and volume at 0 K. So fast a quench leaves more disorder than a real glass has, and the composition may really crystallise or unmix.", "cell": "Number 2 of 4. One cell's values scatter about the glass's.", "atoms_in_the_cell": {"B": 15, "Co": 53, "Fe": 34}, "structure": {"method": "A learned potential's quench, relaxed in r²SCAN by VASP.", "cubic_cell_side_angstrom": 10.202, "positions_angstrom": {"B": [[1.05, 9.76, 8.81], [6.34, 4.73, 6.68], [3.22, 6.61, 7.98], [3.45, 6.65, 2.46], [4.66, 7.11, 5.19], [0.56, 4.95, 4.82], [4.02, 2.26, 1.12], [1.39, 8.16, 4.59], [3.15, 9.52, 2.11], [8.43, 0.44, 7.23], [5.1, 8.63, 9.71], [3.53, 9.41, 7.0], [3.28, 3.9, 6.56], [0.12, 8.89, 1.48], [7.16, 0.45, 2.71]], "Co": [[7.09, 9.47, 4.46], [5.14, 5.65, 1.92], [2.44, 0.6, 7.93], [6.75, 3.85, 3.0], [5.34, 4.2, 8.44], [3.91, 2.53, 7.88], [0.15, 5.11, 9.2], [2.73, 2.09, 9.82], [6.52, 4.3, 0.52], [8.7, 7.86, 0.44], [0.02, 6.87, 5.61], [6.38, 2.3, 7.2], [0.34, 1.43, 9.25], [0.01, 1.9, 1.56], [1.22, 3.67, 0.38], [2.84, 4.67, 8.45], [4.31, 8.05, 1.29], [7.99, 5.97, 6.29], [8.78, 4.12, 1.64], [8.49, 8.61, 6.51], [9.32, 9.49, 8.54], [7.73, 1.93, 1.21], [0.31, 0.84, 6.73], [7.69, 6.12, 2.29], [5.69, 7.46, 3.43], [1.25, 3.06, 7.79], [1.88, 7.75, 1.65], [2.35, 2.13, 5.96], [6.6, 6.35, 8.31], [4.58, 6.35, 9.48], [8.29, 5.66, 10.04], [2.28, 2.16, 2.15], [5.23, 9.73, 2.84], [1.59, 6.29, 3.76], [7.78, 4.31, 8.15], [6.22, 5.5, 4.66], [8.87, 5.03, 4.12], [7.63, 3.52, 5.52], [0.91, 8.73, 7.04], [6.41, 9.94, 0.6], [9.02, 3.12, 9.78], [1.99, 5.27, 6.15], [6.53, 10.1, 6.75], [6.13, 1.49, 4.5], [7.51, 8.61, 2.28], [10.18, 3.09, 5.38], [4.76, 9.17, 5.25], [8.07, 7.36, 4.34], [7.02, 8.69, 8.73], [3.26, 8.24, 3.68], [1.25, 6.63, 7.91], [3.85, 5.64, 4.18], [4.49, 5.65, 6.64]], "Fe": [[9.02, 0.02, 0.49], [4.85, 8.03, 7.65], [3.59, 1.11, 3.8], [8.44, 1.12, 5.35], [5.58, 2.22, 9.84], [9.93, 7.64, 3.09], [4.45, 1.05, 6.2], [0.47, 3.86, 2.95], [1.34, 9.69, 3.03], [2.45, 4.91, 2.05], [8.61, 2.45, 3.44], [2.84, 7.55, 6.09], [9.9, 4.81, 6.9], [2.95, 8.59, 9.12], [2.35, 6.18, 10.2], [9.16, 0.04, 2.87], [7.55, 1.1, 9.0], [0.8, 1.47, 4.07], [0.13, 5.98, 1.38], [4.93, 0.23, 8.51], [3.97, 4.14, 0.31], [2.24, 9.97, 5.42], [6.43, 7.21, 0.53], [6.44, 7.65, 6.04], [9.01, 7.01, 8.16], [4.06, 0.24, 0.58], [0.61, 7.97, 9.77], [9.93, 9.36, 4.93], [4.42, 3.54, 2.85], [9.02, 2.48, 7.48], [5.67, 1.74, 2.13], [1.63, 10.19, 0.59], [5.0, 3.46, 5.37], [2.42, 3.67, 4.3]]}}, "density": {"method": "The volume that VASP's r²SCAN gave after the learned potential's quench.", "known_error": "Against 31 measured amorphous metals it was 3% high on average, and its root-mean-square error in a change was 9%.", "g_per_cm3": 8.11}}